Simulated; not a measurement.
{"formula": "YIn", "space_group": "Pnma", "property": "electric field gradients and quadrupole couplings", "method": {"name": "r²SCAN", "program": "dft", "known_error": "In our tests on 74 crystals, 83 quadrupole couplings of various elements lay typically 10% from the measured ones, and within 25% four times in five, though small ones can be far off."}, "notes": ["The gradients are for atoms at rest. Vzz is the tensor's principal value of largest size. A coupling is the size of eQVzz/h, for the isotope's tabulated quadrupole moment Q (Stone, IAEA, INDC(NDS)-0833, 2021).", "Spin–orbit coupling is left out, which can move the gradients at and beside In. In our tests it moved some heavy elements' by next to nothing, and Bi's in Bi₂Se₃ by over half."], "caution": "Some of these results are doubtful; see the notes after them.", "values": {"sites": {"Y": {"Vzz_1e21_V_per_m2": 2.46, "asymmetry": 0.27}, "In": {"Vzz_1e21_V_per_m2": 8.85, "asymmetry": 0.52, "Vzz_axis": "at 53° to its shortest bond (to Y)", "isotope": "115In", "quadrupole_coupling_size_MHz": 165, "highest_NQR_line_MHz": 26.9}}}, "structure": {"cell": {"a": 6.829, "b": 4.946, "c": 6.401}, "sites": [["Y", "4c", 0.1375, 0.25, 0.1301], ["In", "4c", 0.0861, 0.25, 0.6259]], "relaxed_in": "r²SCAN", "starting_structure": "a calculated one from the Alexandria database"}, "ground_state": {"method": "r²SCAN", "program": "dft", "energy_above_hull_meV_per_atom": 37, "magnetic_order": "none"}, "notes_on_the_results": {"notes": ["By Löwdin's projections, In's p orbital along the axis of Vzz holds 0.72 electrons, and the two across it 0.83 each on average. These counts move charge from anions to cations, so they compare only between sites with like neighbours, and to about 0.03 electron. In our tests an imbalance of under 0.2 electron followed the gradient poorly.", "At Y, a coarser mesh of k-points may change the gradient by up to a quarter, or by 0.04 × 10²¹ V/m² where it is small.", "The remaining notes are on the crystal's structure and ground state.", "Started from a learned potential's guess instead, DFT relaxes the crystal into another form, with space group Pnma and 28.20 Å³ per atom, which is 29 meV per atom lower.", "The crystal lies 37 meV per atom above another structure of this formula, one built by analogy with a form of YAl, in space group Cmcm.", "Another structure of this formula, a measured one (COD 1539397) in space group Pm-3m, lies 20 meV per atom below the crystal."]}, "run_times": {"this_property": ["r²SCAN single point with electric field gradients, 2 runs (8 atoms): 9 s (1,848 k-points) and 17 s (882 k-points) on 16 vCPUs.", "r²SCAN single point (8 atoms, 420 k-points): 40 s on 4 vCPUs (Intel Xeon).", "Together these used 9.6 vCPU-minutes."]}}